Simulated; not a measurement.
{"formula": "K6Be8O11", "space_group": "P-1", "property": "band gap", "method": {"name": "HSE06, without phonons or spin–orbit coupling, but for the values that name the coupling", "program": "dft", "known_error": "In our tests on four oxides of alkali or alkaline-earth metals to which it gave over 4 eV, HSE06 was 1.0 to 1.7 eV narrower than the measured band gap."}, "notes": ["Coordinates of k are in the reciprocal axes of the conventional cell.", "In hindsight, the tests on four oxides probably overstate HSE06's error by about a fifth, since for Li₂O and CaO they set its indirect gap against a measured one that is probably direct. With its direct gaps for those two, HSE06 is about 0.8 to 1.35 eV too narrow."], "values": {"band_gap_eV": 5.21, "gap_type": "indirect, but nearly direct", "valence_top_at": "zone-boundary point k = (0.5, 0, −0.5)", "conduction_bottom_at": "Γ", "least_direct_gap_eV": 5.24, "least_direct_gap_at": "Γ", "band_gap_with_spin_orbit_eV": 5.21}, "structure": {"cell": {"a": 5.843, "b": 6.589, "c": 8.762, "alpha": 101.15, "beta": 99.28, "gamma": 103.47}, "sites": [["K", "2i", 0.0373, 0.2564, 0.559], ["K", "2i", 0.2172, 0.386, 0.9878], ["K", "2i", 0.2496, 0.7979, 0.8076], ["Be", "2i", 0.1882, 0.9959, 0.1456], ["Be", "2i", 0.4464, 0.4389, 0.3688], ["Be", "2i", 0.4722, 0.7578, 0.2577], ["Be", "2i", 0.4787, 0.1409, 0.4494], ["O", "1a", 0, 0, 0], ["O", "2i", 0.2786, 0.1768, 0.3038], ["O", "2i", 0.2844, 0.7952, 0.1281], ["O", "2i", 0.3505, 0.6097, 0.4915], ["O", "2i", 0.3848, 0.0467, 0.5995], ["O", "2i", 0.4511, 0.4541, 0.7631]], "relaxed_in": "r²SCAN", "starting_structure": "a guess, made by putting other elements into another crystal's structure, and relaxing or resizing it with learned potentials"}, "ground_state": {"method": "r²SCAN", "program": "dft", "energy_above_hull_meV_per_atom": 1, "band_gap_eV": 4.15, "magnetic_order": "none"}, "notes_on_the_results": {"notes": ["Spin–orbit coupling doesn't change the gap in r²SCAN on this structure, and so is taken not to change HSE06's."]}, "run_times": {"this_property": ["HSE06 single point with band energies (25 atoms, 24 k-points, bands at 4 k-points): 20 s on 16 vCPUs (AMD EPYC).", "r²SCAN+SOC single point with band energies (25 atoms, 30 k-points, with a search for the band edges over many further k-points): 19 s on 16 vCPUs (AMD EPYC).", "Together these used 10 vCPU-minutes.", "Of these, the runs added for a study of the band edges with spin–orbit coupling (methods run: r²SCAN+SOC) used 5.1 vCPU-minutes.", "A calculation may also rest on runs that weren't added for it."]}}